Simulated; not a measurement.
{"material": "amorphous SiO₂/largely crystalline HfO₂ with an oxide layer of 75% Nd and 25% In", "family": "dipole layers between amorphous silica and largely crystalline hafnia", "design": {"dopant": "In", "codopant": "Nd", "share": 75}, "added_cations_1e14_per_cm2": {"In": 1.81, "Nd": 5.44}, "method": "Learned potentials made this structure. NEP89 quenched the two films, and PET-MAD relaxed them, and then, with every mass set to 25 u, melted the middle of the stack at 5000 K, held it at 3200 K for 4.5 ps, cooled it to 1400 K in 9 ps and then to 100 K, and relaxed it. r²SCAN in our DFT code at 500 eV (PAW, Γ point, dipole correction) then relaxed it for up to 12 steps, towards 0.12 eV/Å. Atoms tagged 0 stayed where the potentials put them, and those tagged 2 moved as one body. The undoped stacks' and crystalline oxides' values were calculated beforehand in our DFT code, with the same PAW files. A threshold shift is the vacuum step of a blank, which is the same stack with a layer of HfO₂, less this stack's. The learned potential is poor for open 4f shells, so it melted La in place of Nd, and only the DFT relaxation tells the two apart. There Nd is trivalent, with its 4f electrons held in the core, so their levels are left out of the gap.", "check_against_measurements": "This method missed its check: for six elements, differences between mean shifts were 0.32 V off, where 0.25 was allowed and predicting no change gives 0.44. That supports a large change's direction, and not its size. The other quantities are unchecked. No measured shift was compared for In. No measured shift was compared for Nd.", "limits": "There is no silicon channel, gate metal or fixed charge, and the layer was put at the interface by hand. The potentials have no explicit long-range electrostatics. PET-MAD's energies favour large dipoles more than r²SCAN's do, so it probably exaggerates differences between layers. The slab's free faces can set its gap. The melt's height is fixed by an assumed volume for each oxide, which the added thickness mostly repeats.", "note": "This is one small glass. Its step scatters from glass to glass by 0.6 to 1.2 V, depending on the layer, so only the mean of many is a prediction. A state's shares are as our DFT code divides it among the atoms, and another division would give other shares.", "caution": "Some of these results are doubtful; see the notes after them.", "zero_of_the_shifts": "The blank only adds HfO₂ to HfO₂, which should shift nothing, yet its vacuum step lies 0.26 ± 0.05 V from that of the stack with no layer, for an unknown cause. So the zero of these shifts is unsure by about that much, and those from the blank were mostly more negative than the measured ones.", "threshold_shift_of_all_cells_V": {"mean": -0.506, "standard_error": 0.07, "cells": 128, "mean_from_the_stack_with_no_layer": -0.242}, "r2SCAN": {"vacuum_step_hafnia_less_silica_eV": 0.099, "slab_gap_eV": 3.413, "highest_filled_state_shares": {"O": 0.96, "Si": 0.01, "Hf": 0.01, "Nd": 0.02, "In": 0.01}, "lowest_empty_state_shares": {"O": 0.58, "Si": 0.07, "Hf": 0.07, "Nd": 0.06, "In": 0.22}, "threshold_shift_V": -0.646, "largest_force_left_eV_per_angstrom": 0.074, "dopants": {"In": {"effective_coordination_number": 5.11, "oxygen_bond_angstrom": 2.158, "share_of_its_oxygens_on_Si": 0.4, "share_of_its_oxygens_on_Hf": 0.5}, "Nd": {"effective_coordination_number": 5.52, "oxygen_bond_angstrom": 2.382, "share_of_its_oxygens_on_Si": 0.39, "share_of_its_oxygens_on_Hf": 0.57}}, "Si_O_Si_bridges": 44, "oxygens_on_one_Si": 8, "O_O_bonds": 0}, "structure_from_the_learned_potentials": {"cell_angstrom": [10.5, 10.5, 29.0], "elements": "O O Si Si O O O O O Si O O O Si Si Si O O Si O Si O O Si O Si O Si O O O O O O O Si Si O Si O Si Si Si O O O Si Si O Si O O O O Si O O Si O O O O O O Si O O O O O Si O Hf O O O O Hf Hf Hf O O O O O Hf O Hf O Hf O O O O Hf Hf O O Hf O O O Hf Hf Hf O O O O Hf O O Hf O O Hf Hf O O O O O O O O Hf O Hf O O O O Hf O O O Hf Hf O Hf O O Hf O Nd O O O Nd O O In O Nd O O Nd Nd O O O Nd O In", "tags": "01011100010100111110101100111011011000000010000101000001101110110101001122121222111121212111222212121112122211222112112212211112111212212221121211111111111111111111", "positions_angstrom": [[4.548, 9.423, 6.133], [9.853, 3.533, 9.174], [1.286, 8.733, 8.742], [0.727, 2.717, 9.516], [9.132, 0.595, 11.59], [4.182, 8.19, 10.471], [8.358, 1.677, 8.303], [8.595, 7.397, 7.596], [8.01, 4.345, 7.408], [4.302, 6.606, 10.114], [7.079, 8.586, 5.643], [0.208, 9.172, 12.333], [4.397, 6.359, 8.52], [4.321, 5.8, 7.023], [3.169, 9.408, 10.783], [1.535, 9.004, 13.251], [8.276, 6.829, 10.102], [8.383, 1.898, 17.983], [9.375, 4.573, 12.413], [0.946, 1.65, 8.285], [9.308, 7.59, 9.092], [2.76, 8.645, 8.054], [4.261, 2.594, 10.97], [10.27, 1.649, 12.164], [8.089, 6.135, 5.417], [7.242, 4.876, 6.064], [5.994, 1.41, 9.582], [4.326, 1.659, 9.642], [5.737, 6.02, 10.595], [6.336, 0.711, 5.161], [3.599, 1.981, 13.644], [2.919, 5.99, 10.75], [6.229, 2.314, 7.2], [8.096, 8.83, 12.154], [0.501, 1.347, 13.497], [0.662, 1.818, 6.674], [0.393, 9.435, 6.067], [3.767, 2.085, 8.135], [6.037, 2.273, 5.603], [2.039, 2.406, 6.098], [8.977, 3.139, 7.872], [6.831, 1.205, 8.201], [9.35, 9.451, 11.462], [0.237, 0.528, 5.768], [6.647, 10.227, 7.58], [4.456, 2.57, 5.462], [3.451, 2.866, 6.718], [7.231, 6.207, 11.241], [1.895, 8.942, 5.625], [1.893, 4.794, 11.193], [9.952, 2.892, 6.589], [6.951, 3.549, 5.091], [3.434, 4.455, 7.0], [9.718, 8.455, 5.474], [8.378, 7.651, 6.009], [0.724, 1.869, 10.878], [1.825, 3.873, 9.824], [3.227, 8.516, 6.48], [6.906, 6.672, 12.761], [0.337, 5.019, 11.738], [1.631, 7.519, 13.877], [3.613, 6.975, 6.153], [2.657, 4.071, 12.428], [5.434, 3.768, 12.898], [6.135, 9.835, 6.083], [9.262, 2.92, 12.403], [0.512, 7.299, 8.919], [9.427, 9.055, 9.868], [0.296, 9.447, 7.68], [5.799, 5.492, 6.457], [3.97, 3.123, 12.579], [1.672, 9.332, 10.17], [1.487, 0.09, 22.379], [5.322, 8.844, 21.9], [5.845, 1.682, 17.768], [0.119, 0.094, 23.852], [4.654, 6.764, 18.689], [9.324, 1.84, 23.479], [1.486, 7.09, 22.378], [9.324, 8.838, 23.482], [1.043, 6.471, 17.062], [3.343, 3.32, 16.74], [3.343, 7.742, 16.56], [4.584, 3.844, 18.975], [5.367, 7.093, 23.858], [5.356, 3.704, 16.824], [8.179, 0.09, 23.907], [5.937, 5.309, 19.611], [2.599, 1.84, 22.095], [0.338, 5.473, 19.746], [3.488, 1.586, 19.468], [9.791, 7.893, 15.576], [0.12, 7.093, 23.852], [8.179, 3.59, 23.906], [4.071, 8.838, 23.483], [6.736, 7.09, 22.384], [9.797, 4.345, 18.578], [0.072, 5.346, 21.895], [2.416, 0.108, 18.453], [7.847, 1.84, 22.096], [1.177, 8.943, 17.966], [6.282, 8.817, 17.845], [5.419, 7.162, 16.521], [1.487, 3.59, 22.378], [5.45, 8.648, 19.668], [8.178, 7.089, 23.909], [5.367, 0.092, 23.857], [7.848, 5.341, 22.095], [4.981, 5.345, 15.663], [5.421, 1.981, 19.711], [7.85, 8.839, 22.096], [5.368, 3.592, 23.858], [4.071, 5.339, 23.484], [7.287, 6.626, 15.698], [1.246, 3.533, 20.295], [4.072, 1.839, 23.485], [7.419, 0.125, 17.902], [6.618, 7.099, 20.303], [0.072, 8.844, 21.895], [5.321, 5.345, 21.901], [2.252, 5.292, 18.875], [0.119, 3.591, 23.85], [2.926, 3.591, 23.906], [8.949, 10.03, 19.09], [6.816, 3.309, 15.403], [1.212, 8.029, 15.815], [6.705, 3.515, 20.302], [6.736, 0.089, 22.385], [6.295, 0.086, 20.017], [1.684, 9.849, 14.658], [5.535, 8.51, 15.094], [2.927, 0.09, 23.907], [2.614, 7.225, 18.385], [0.072, 1.845, 21.893], [2.6, 8.84, 22.092], [1.124, 0.009, 20.175], [9.323, 5.34, 23.48], [6.735, 3.59, 22.384], [5.32, 1.845, 21.9], [2.591, 3.324, 18.642], [1.46, 7.297, 20.227], [2.926, 7.09, 23.905], [10.399, 8.786, 19.689], [2.599, 5.34, 22.094], [9.961, 2.018, 19.549], [8.045, 4.778, 11.438], [10.175, 3.252, 15.767], [3.568, 9.061, 19.23], [6.858, 1.888, 12.098], [8.975, 5.108, 13.866], [6.26, 0.47, 13.436], [8.494, 2.175, 15.913], [9.564, 7.021, 19.321], [1.649, 2.012, 15.395], [3.133, 0.391, 16.631], [2.899, 9.479, 12.396], [4.302, 10.348, 14.667], [9.368, 5.579, 16.511], [1.279, 1.847, 17.989], [7.949, 0.139, 15.973], [3.774, 0.24, 10.118], [7.811, 8.613, 14.4], [6.613, 5.032, 17.81], [6.651, 5.153, 14.193]]}, "structure_after_r2SCAN": {"cell_angstrom": [10.5, 10.5, 29.0], "elements": "O O Si Si O O O O O Si O O O Si Si Si O O Si O Si O O Si O Si O Si O O O O O O O Si Si O Si O Si Si Si O O O Si Si O Si O O O O Si O O Si O O O O O O Si O O O O O Si O Hf O O O O Hf Hf Hf O O O O O Hf O Hf O Hf O O O O Hf Hf O O Hf O O O Hf Hf Hf O O O O Hf O O Hf O O Hf Hf O O O O O O O O Hf O Hf O O O O Hf O O O Hf Hf O Hf O O Hf O Nd O O O Nd O O In O Nd O O Nd Nd O O O Nd O In", "tags": "01011100010100111110101100111011011000000010000101000001101110110101001122121222111121212111222212121112122211222112112212211112111212212221121211111111111111111111", "positions_angstrom": [[4.548, 9.423, 6.133], [9.858, 3.497, 9.187], [1.286, 8.733, 8.742], [0.747, 2.698, 9.531], [9.105, 0.64, 11.425], [4.217, 8.194, 10.452], [8.358, 1.677, 8.303], [8.595, 7.397, 7.596], [8.01, 4.345, 7.408], [4.336, 6.611, 10.103], [7.079, 8.586, 5.643], [0.162, 9.209, 12.26], [4.397, 6.359, 8.52], [4.321, 5.8, 7.023], [3.199, 9.416, 10.711], [1.519, 8.985, 13.133], [8.346, 6.796, 10.053], [9.009, 1.674, 17.341], [9.452, 4.596, 12.245], [0.946, 1.65, 8.285], [9.334, 7.6, 9.064], [2.76, 8.645, 8.054], [4.225, 2.628, 10.871], [10.234, 1.616, 12.119], [8.089, 6.135, 5.417], [7.242, 4.876, 6.064], [6.014, 1.443, 9.578], [4.344, 1.656, 9.611], [5.778, 6.019, 10.53], [6.336, 0.711, 5.161], [3.526, 1.88, 13.437], [2.953, 5.993, 10.7], [6.229, 2.314, 7.2], [8.06, 8.841, 12.009], [0.176, 1.244, 13.579], [0.662, 1.818, 6.674], [0.393, 9.435, 6.067], [3.767, 2.085, 8.135], [6.037, 2.273, 5.603], [2.039, 2.406, 6.098], [8.977, 3.139, 7.872], [6.831, 1.205, 8.201], [9.307, 9.495, 11.361], [0.237, 0.528, 5.768], [6.647, 10.227, 7.58], [4.456, 2.57, 5.462], [3.451, 2.866, 6.718], [7.278, 6.193, 11.148], [1.895, 8.942, 5.625], [1.934, 4.796, 11.11], [9.952, 2.892, 6.589], [6.951, 3.549, 5.091], [3.434, 4.455, 7.0], [9.718, 8.455, 5.474], [8.378, 7.651, 6.009], [0.806, 1.865, 10.923], [1.859, 3.854, 9.754], [3.227, 8.516, 6.48], [7.016, 6.662, 12.654], [0.368, 5.066, 11.546], [1.735, 7.466, 13.59], [3.613, 6.975, 6.153], [2.644, 4.063, 12.363], [5.399, 3.748, 12.787], [6.135, 9.835, 6.083], [9.319, 2.954, 12.266], [0.512, 7.299, 8.919], [9.426, 9.084, 9.777], [0.296, 9.447, 7.68], [5.799, 5.492, 6.457], [3.95, 3.089, 12.48], [1.682, 9.349, 10.147], [1.984, -0.105, 21.89], [5.819, 8.649, 21.411], [6.394, 1.502, 17.331], [0.615, -0.102, 23.363], [5.174, 6.576, 18.215], [9.821, 1.644, 22.99], [1.983, 6.895, 21.889], [9.821, 8.643, 22.993], [1.292, 6.256, 16.953], [3.796, 3.049, 16.32], [3.612, 7.495, 16.128], [5.111, 3.643, 18.505], [5.864, 6.898, 23.369], [5.821, 3.427, 16.391], [8.676, -0.106, 23.419], [6.508, 5.082, 19.106], [3.096, 1.645, 21.606], [0.818, 5.297, 19.215], [4.003, 1.373, 19.015], [10.029, 7.636, 15.427], [0.616, 6.898, 23.364], [8.675, 3.395, 23.417], [4.568, 8.643, 22.994], [7.232, 6.895, 21.895], [10.138, 4.118, 18.274], [0.568, 5.15, 21.406], [2.903, -0.102, 18.042], [8.344, 1.645, 21.607], [1.608, 8.783, 17.557], [6.753, 8.679, 17.37], [5.717, 7.113, 16.145], [1.983, 3.395, 21.89], [5.982, 8.47, 19.205], [8.675, 6.894, 23.42], [5.864, -0.103, 23.368], [8.344, 5.146, 21.606], [5.334, 5.17, 15.455], [5.928, 1.772, 19.277], [8.346, 8.644, 21.607], [5.864, 3.397, 23.369], [4.568, 5.144, 22.995], [7.548, 6.506, 15.474], [1.721, 3.345, 19.801], [4.569, 1.644, 22.996], [7.935, 0.0, 17.391], [7.118, 6.9, 19.806], [0.569, 8.649, 21.407], [5.818, 5.15, 21.412], [2.837, 5.077, 18.451], [0.615, 3.396, 23.362], [3.423, 3.396, 23.417], [9.434, 9.901, 18.651], [7.228, 3.068, 14.838], [1.434, 7.796, 15.627], [7.22, 3.291, 19.828], [7.233, -0.106, 21.896], [6.807, -0.102, 19.553], [1.688, 9.768, 14.555], [5.849, 8.451, 14.73], [3.424, -0.106, 23.418], [3.105, 7.014, 18.028], [0.568, 1.65, 21.404], [3.097, 8.645, 21.603], [1.601, -0.164, 19.718], [9.82, 5.145, 22.992], [7.232, 3.395, 21.895], [5.817, 1.65, 21.411], [3.116, 3.117, 18.229], [1.939, 7.124, 19.756], [3.423, 6.894, 23.416], [10.822, 8.613, 19.266], [3.096, 5.145, 21.605], [10.466, 1.833, 19.068], [8.052, 4.734, 11.335], [10.589, 3.318, 15.44], [4.081, 8.856, 18.76], [6.908, 2.096, 11.987], [9.139, 5.169, 13.688], [6.137, 0.557, 13.08], [9.051, 1.981, 15.256], [9.983, 6.847, 19.012], [1.936, 1.853, 15.188], [3.571, 0.214, 16.218], [2.894, 9.529, 12.305], [4.448, 10.111, 14.207], [9.578, 5.349, 16.278], [1.74, 1.658, 17.574], [8.351, -0.052, 15.436], [3.818, 0.216, 10.022], [8.142, 8.406, 14.232], [7.25, 4.634, 17.37], [6.881, 5.069, 13.981]]}, "notes_on_the_results": {"known_limit": "Where our DFT code holds a lanthanide's 4f shell in the core, it uses pslibrary's PAW files with an added f projector. That projector was set by agreement with VASP, so a repeat in VASP isn't wholly independent. "}, "run_times": ["melt and quench of 2 cells with the learned potential PET-MAD, 64 runs (164 atoms): 2,383 to 6,488 s each on 4 vCPUs (AMD EPYC, Intel Xeon).", "r²SCAN relaxation in our DFT code, 128 runs (164 atoms): 178 to 1,226 s each on 16 vCPUs (AMD EPYC, Intel Xeon).", "HSE06 single point in our DFT code, 4 runs (164 atoms): 500 to 1,017 s each on 16 vCPUs (AMD EPYC, Intel Xeon)."]}